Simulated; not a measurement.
{"material": "amorphous As₁₆S₈₄", "family": "infrared chalcogenide glasses", "design": {"base": "S", "second": "As", "second_percent": 16, "third": null, "third_percent": 0, "fourth": null, "fourth_percent": 0}, "nominal_atomic_percent": {"As": 16.0, "S": 84.0}, "method": "One cell of this glass, which learned potentials quenched from the melt and DFT then relaxed. One cell's values scatter about the glass's. The melts were cooled under a load, which was chosen to bring six trial glasses near their measured densities. So fast a quench leaves more disorder than a real glass has, and the composition may really crystallise or unmix. VASP then calculated the cells in r²SCAN+rVV10 at one k-point, without spin. A cell counts as relaxed if no force is over 0.15 eV/Å. A learned potential proposes how the ions follow a strain or a field, and directions in which it slides are pinned. That can leave one cell's modulus a fifth too high. The moduli are Voigt's averages, an upper bound. Neighbours are counted within 0.4 Å of the sum of their covalent radii but not across four-membered rings, and their means are over the atoms. The mean bond length averages each kind of bond's median. The formation energy is from the elements' crystals and molecules, whose runs had their own cutoff and k-meshes, with no correction. The electrons' responses are plain r²SCAN's. The spectrum is of independent electrons on a finer mesh, with the empty bands raised by HSE06's shift. Tauc's line is fitted where α is 100,000 to 400,000 per cm. The index is at 1550 nm, from that spectrum alone. The index leaves out the defects' absorption, below the Tauc gap or under 0.25 eV in r²SCAN. A nearly gapless cell's index can be a fifth from the others'.", "check_against_measurements": {"summary": "Against measurements on chalcogenide films and glasses, this method's mean error, and its root-mean-square error in a change, were: density 3% low and 4% (32 cases, and 1 with no value); Young's modulus 14% low and 20% (32 cases); index 7% high and 11% (18 cases); dielectric constant κ 4% high and 24% (8 cases, and 2 with no value); Tauc gap 22% low and 29% (27 cases). Over amorphous materials of all sorts, they were 1% high and 2% for 50 bond lengths, and 1% high and 13% for 53 coordination numbers. Between like materials the Tauc gap did no better than predicting no change. There were too few cases to judge dielectric constant κ. No formation energy or thermal conductivity was compared.", "properties": {"density": {"bar": "met", "least_change_taken_as_resolved": "10%"}, "Young's modulus": {"bar": "missed, with an error in a change of 20%, against a bar of 13% and 44% for predicting no change", "least_change_taken_as_resolved": "22%"}, "refractive index": {"bar": "missed, with an error in a change of 11%, against a bar of 3.5% and 22% for predicting no change", "least_change_taken_as_resolved": "13%"}, "mean bond length": {"bar": "missed, with an error in a change of 2.7% among films, against a bar of 2% and 22% for predicting no change", "least_change_taken_as_resolved": "4%"}, "mean coordination number": {"bar": "missed, with an error in a change of 13% (15% among films), against a bar of 10% and 69% for predicting no change", "least_change_taken_as_resolved": "17%"}}, "failed": {"Tauc gap, between like materials": "an error in a change of 29%, against a bar of 9% and 24% for predicting no change"}}, "atoms_in_the_cell": {"As": 16, "S": 84}, "density_g_per_cm3": 2.416, "youngs_modulus_gpa": 11.265, "mean_coordination": 2.16, "mean_bond_length_angstrom": 2.156, "formation_energy_ev_per_atom": 0.032, "refractive_index": 2.205, "tauc_gap_ev": 2.241, "bulk_modulus_gpa": 8.162, "shear_modulus_gpa": 4.435, "hse06_gap_between_levels_at_gamma_ev": 2.57, "failures": ["It gave no response to a field. The electrons didn't reach self-consistency."], "structure_from_the_learned_potential": {"cubic_cell_side_angstrom": 13.824, "positions_angstrom": {"As": [[6.674, 7.525, 8.424], [2.11, 12.782, 8.344], [10.899, 1.404, 2.333], [6.323, 2.39, 6.854], [6.011, 13.246, 5.612], [9.114, 1.284, 7.714], [2.994, 5.207, 10.744], [0.044, 8.369, 11.273], [9.509, 10.603, 11.861], [7.715, 11.074, 4.172], [0.378, 10.177, 8.677], [10.104, 10.902, 1.508], [2.855, 9.955, 13.796], [0.038, 5.193, 11.863], [7.24, 5.299, 0.558], [13.03, 0.698, 7.69]], "S": [[6.741, 3.545, 3.855], [9.862, 8.661, 1.66], [4.151, 10.233, 11.935], [2.21, 12.113, 0.338], [2.926, 6.913, 1.482], [3.555, 3.988, 7.612], [13.406, 8.09, 9.086], [11.333, 2.595, 5.564], [13.676, 1.994, 10.71], [7.656, 2.174, 2.641], [5.474, 4.983, 12.964], [7.796, 9.131, 12.427], [8.281, 13.455, 0.761], [0.028, 0.168, 11.575], [3.331, 7.589, 3.345], [7.444, 2.543, 12.12], [12.93, 9.753, 2.871], [13.416, 5.82, 4.534], [0.989, 7.43, 0.966], [10.845, 5.057, 8.592], [0.196, 11.838, 0.591], [2.205, 6.913, 7.027], [9.392, 3.08, 1.932], [12.27, 11.378, 8.224], [3.694, 8.408, 6.626], [5.459, 7.49, 6.424], [4.618, 8.274, 11.617], [2.889, 12.296, 6.212], [8.921, 6.027, 13.001], [5.549, 4.273, 7.954], [8.434, 3.149, 6.663], [6.857, 10.853, 9.414], [0.949, 4.988, 9.785], [6.437, 0.727, 11.803], [4.761, 11.536, 6.494], [4.988, 0.459, 13.117], [13.516, 11.71, 2.589], [10.723, 9.363, 10.472], [2.856, 5.238, 6.111], [8.457, 11.815, 10.205], [1.302, 0.759, 2.78], [3.275, 1.159, 2.619], [9.822, 11.707, 3.573], [1.432, 1.035, 7.955], [0.559, 10.55, 10.904], [3.237, 1.329, 12.077], [7.647, 9.543, 8.032], [8.117, 7.296, 11.615], [6.38, 7.266, 1.22], [10.593, 0.982, 4.552], [10.239, 2.138, 9.567], [2.063, 4.798, 12.779], [11.362, 13.762, 13.474], [9.572, 3.998, 9.941], [12.694, 3.248, 12.06], [6.228, 12.662, 3.429], [13.625, 5.766, 1.33], [3.525, 9.703, 3.141], [4.054, 13.345, 9.425], [4.588, 10.005, 1.45], [7.973, 11.429, 0.736], [12.859, 8.82, 5.971], [13.289, 2.121, 5.941], [6.383, 4.096, 11.356], [6.615, 7.112, 3.27], [8.568, 6.567, 3.59], [0.232, 1.795, 1.306], [9.961, 6.853, 8.411], [3.861, 1.424, 10.192], [4.884, 4.028, 3.013], [7.961, 12.255, 6.111], [9.363, 0.254, 12.974], [12.645, 2.87, 2.321], [3.11, 7.522, 10.36], [12.299, 6.299, 2.748], [9.703, 8.253, 3.7], [12.312, 6.627, 5.934], [8.334, 6.623, 7.133], [7.019, 0.989, 8.527], [12.028, 13.036, 11.615], [11.685, 8.348, 11.993], [12.952, 12.482, 6.617], [3.581, 2.781, 3.944], [0.297, 9.053, 4.449]]}}, "structure_relaxed_by_dft": {"cubic_cell_side_angstrom": 13.882, "positions_angstrom": {"As": [[6.726, 7.538, 8.349], [2.157, 12.979, 8.378], [10.921, 1.391, 2.348], [6.351, 2.418, 6.968], [5.987, 13.298, 5.675], [9.237, 1.25, 7.752], [3.041, 5.204, 10.873], [0.086, 8.468, 11.323], [9.535, 10.609, 11.945], [7.712, 11.174, 4.177], [0.368, 10.293, 8.697], [10.052, 11.004, 1.422], [2.884, 9.991, 0.049], [0.08, 5.211, 11.956], [7.233, 5.325, 0.525], [13.148, 0.752, 7.662]], "S": [[6.789, 3.528, 3.894], [10.105, 8.747, 1.67], [4.184, 10.258, 12.067], [2.155, 12.118, 0.437], [2.847, 6.879, 1.486], [3.681, 4.064, 7.849], [13.475, 8.206, 9.133], [11.325, 2.65, 5.552], [13.696, 2.063, 10.692], [7.687, 2.186, 2.601], [5.506, 5.016, 12.942], [7.821, 9.143, 12.528], [8.372, 13.547, 0.7], [0.06, 0.281, 11.625], [3.241, 7.558, 3.352], [7.474, 2.553, 12.157], [13.085, 9.684, 2.974], [13.572, 5.952, 4.532], [0.925, 7.388, 0.931], [10.826, 5.142, 8.625], [0.139, 11.771, 0.584], [2.224, 6.884, 7.114], [9.408, 3.089, 1.902], [12.333, 11.521, 8.213], [3.704, 8.444, 6.74], [5.443, 7.554, 6.381], [4.686, 8.315, 11.741], [2.864, 12.217, 6.292], [8.952, 6.066, 13.083], [5.699, 4.342, 8.032], [8.499, 3.055, 6.625], [6.878, 10.806, 9.509], [1.008, 5.047, 9.874], [6.496, 0.727, 11.801], [4.765, 11.543, 6.541], [5.109, 0.361, 13.165], [13.369, 11.673, 2.54], [10.726, 9.324, 10.569], [2.914, 5.216, 6.273], [8.441, 11.809, 10.286], [1.353, 0.723, 2.967], [3.279, 1.185, 2.696], [9.803, 11.807, 3.508], [1.506, 1.151, 7.786], [0.579, 10.639, 10.935], [3.253, 1.028, 12.155], [7.664, 9.582, 8.031], [8.149, 7.324, 11.686], [6.288, 7.263, 1.159], [10.62, 0.998, 4.557], [10.33, 2.216, 9.572], [2.078, 4.671, 12.873], [11.417, 13.689, 13.456], [9.554, 4.027, 9.934], [12.707, 3.312, 12.001], [6.234, 12.774, 3.468], [13.645, 5.722, 1.356], [3.402, 9.666, 3.197], [4.198, 13.617, 9.206], [4.575, 10.038, 1.599], [7.899, 11.537, 0.66], [12.902, 8.893, 6.077], [13.286, 2.214, 5.932], [6.432, 4.103, 11.359], [6.571, 7.164, 3.215], [8.528, 6.664, 3.501], [0.224, 1.601, 1.419], [9.942, 6.913, 8.398], [3.786, 1.453, 10.301], [4.99, 4.049, 2.989], [7.972, 12.323, 6.136], [9.414, 0.23, 12.941], [12.716, 2.802, 2.309], [3.141, 7.53, 10.547], [12.339, 6.245, 2.785], [9.69, 8.337, 3.651], [12.505, 6.65, 5.998], [8.37, 6.692, 7.023], [7.135, 0.935, 8.544], [12.178, 13.09, 11.632], [11.78, 8.399, 12.069], [13.015, 12.591, 6.591], [3.562, 2.948, 3.884], [0.367, 9.223, 4.662]]}}, "run_times": ["melt and quench on a learned NEP in LAMMPS, and an anneal on PET-MAD-S 1.6, 6 runs (100 atoms): 1,022 to 1,259 s each on 4 vCPUs (AMD EPYC).", "r²SCAN+rVV10 relaxation in VASP, 6 runs (100 atoms): 494 to 1,982 s each on 16 vCPUs (AMD EPYC, Intel Xeon).", "r²SCAN response to a field in VASP, 3 runs (100 atoms): 976 to 1,517 s each on 16 vCPUs (Intel Xeon).", "r²SCAN+rVV10 force constants in VASP, 3 runs (100 atoms): 447 to 1,111 s each on 16 vCPUs (AMD EPYC, Intel Xeon).", "r²SCAN+rVV10 elastic constants in VASP, 6 runs (100 atoms): 842 to 1,255 s each on 16 vCPUs (AMD EPYC, Intel Xeon).", "HSE06 levels in VASP, 4 runs (100 atoms): 132 to 200 s each on 16 vCPUs (AMD EPYC, Intel Xeon).", "r²SCAN optical spectrum in VASP, 4 runs (100 atoms): 336 to 637 s each on 16 vCPUs (AMD EPYC, Intel Xeon).", "r²SCAN response to a field in VASP, with no result: 2,936 s on 16 vCPUs (Intel Xeon)."]}